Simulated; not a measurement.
{"formula": "GaAlTe3", "space_group": "Cc", "property": "infrared spectrum", "method": {"name": "r²SCAN+rVV10, from the harmonic vibrations at Γ and the Born charges, with the response to a field in r²SCAN", "program": "dft", "known_error": "In our tests of r²SCAN on 200 measured infrared and Raman lines of 41 crystals, half of the frequencies were within 1.6% and nine in ten within 7%, soft ones worst, but no intensity was compared with a measurement."}, "notes": ["By symmetry, the optical modes are 13A′ + 14A″, seen in both Raman and infrared spectra.", "Only a few kinds of bond are examined in naming a mode's motion, so it may also stretch others.", "The lines are at their harmonic, transverse frequencies. Stability away from Γ wasn't calculated. Intensities are areas, averaged over directions and for a mole of the formula as it's written. A relative one has the largest as 100. Brackets give the direction of the field that is absorbed. Only the main shares of the kinetic energy are given.", "The values leave out spin–orbit coupling.", "The remaining notes are on the crystal's structure and ground state.", "Without spin–orbit coupling, a narrow gap in r²SCAN+rVV10 of a compound of Sb, Te, Hg or Tl can be too wide as well as too narrow.", "With spin–orbit coupling a gap in r²SCAN+rVV10 is usually too narrow, so it needn't be nearer the real one than the gap without."], "caution": "Some of these results are doubtful; see the notes after them.", "structure": {"cell": {"a": 7.243, "b": 12.686, "c": 7.218, "beta": 108.55}, "sites": [["Ga", "4a", 0, 0.2505, 0], ["Al", "4a", 0.0284, 0.0866, 0.5042], ["Te", "4a", 0.3623, 0.4225, 0.6183], ["Te", "4a", 0.3894, 0.2375, 0.1119], ["Te", "4a", 0.3994, 0.083, 0.6456]], "relaxed_in": "r²SCAN+rVV10", "starting_structure": "a calculated one, made by putting other elements into a structure from the Materials Project or the Crystallography Open Database and relaxing it with the learned potential PET-OMat"}, "values": {"infrared_active_lines": 27, "strongest_line_cm-1": 350, "its_intensity_km_per_mol": 232, "total_intensity_km_per_mol": 1181, "highest_polar_longitudinal_frequency_cm-1": 363, "lines": [{"frequency_cm-1": 42, "symmetry": "A″ (∥ b)", "relative_intensity": 0, "raman_active": true, "kinetic_energy": "Te 83%"}, {"frequency_cm-1": 42, "symmetry": "A′ (⊥ b)", "relative_intensity": 3, "raman_active": true, "kinetic_energy": "Te 81%, Ga 15%"}, {"frequency_cm-1": 51, "symmetry": "A″ (∥ b)", "relative_intensity": 0, "raman_active": true, "kinetic_energy": "Te 91%"}, {"frequency_cm-1": 62, "symmetry": "A′ (⊥ b)", "relative_intensity": 4, "raman_active": true, "kinetic_energy": "Te 78%, Ga 21%"}, {"frequency_cm-1": 69, "symmetry": "A′ (⊥ b)", "relative_intensity": 2, "raman_active": true, "kinetic_energy": "Te 80%"}, {"frequency_cm-1": 70, "symmetry": "A″ (∥ b)", "relative_intensity": 0, "raman_active": true, "kinetic_energy": "Te 80%, Ga 17%"}, {"frequency_cm-1": 79, "symmetry": "A″ (∥ b)", "relative_intensity": 1, "raman_active": true, "kinetic_energy": "Te 85%"}, {"frequency_cm-1": 83, "symmetry": "A′ (⊥ b)", "relative_intensity": 0, "raman_active": true, "kinetic_energy": "Te 86%"}, {"frequency_cm-1": 94, "symmetry": "A″ (∥ b)", "relative_intensity": 1, "raman_active": true, "kinetic_energy": "Te 75%, Ga 17%"}, {"frequency_cm-1": 95, "symmetry": "A′ (⊥ b)", "relative_intensity": 1, "raman_active": true, "kinetic_energy": "Te 82%"}, {"frequency_cm-1": 98, "symmetry": "A″ (∥ b)", "relative_intensity": 0, "raman_active": true, "kinetic_energy": "Te 85%"}, {"frequency_cm-1": 115, "symmetry": "A′ (⊥ b)", "relative_intensity": 1, "raman_active": true, "kinetic_energy": "Te 96%"}, {"frequency_cm-1": 134, "symmetry": "A″ (∥ b)", "relative_intensity": 1, "raman_active": true, "kinetic_energy": "Te 99%"}, {"frequency_cm-1": 139, "symmetry": "A′ (⊥ b)", "relative_intensity": 0, "raman_active": true, "kinetic_energy": "Te 99%"}, {"frequency_cm-1": 142, "symmetry": "A″ (∥ b)", "relative_intensity": 0, "raman_active": true, "kinetic_energy": "Te 97%"}, {"frequency_cm-1": 178, "symmetry": "A′ (⊥ b)", "relative_intensity": 48, "raman_active": true, "kinetic_energy": "Ga 60%, Te 40%", "motion": "stretches Ga–Te"}, {"frequency_cm-1": 183, "symmetry": "A″ (∥ b)", "relative_intensity": 8, "raman_active": true, "kinetic_energy": "Ga 70%, Te 29%", "motion": "stretches Ga–Te"}, {"frequency_cm-1": 190, "symmetry": "A″ (∥ b)", "relative_intensity": 9, "raman_active": true, "kinetic_energy": "Ga 65%, Te 34%", "motion": "stretches Ga–Te"}, {"frequency_cm-1": 197, "symmetry": "A′ (⊥ b)", "relative_intensity": 30, "raman_active": true, "kinetic_energy": "Ga 69%, Te 31%", "motion": "stretches Ga–Te"}, {"frequency_cm-1": 219, "symmetry": "A″ (∥ b)", "relative_intensity": 35, "raman_active": true, "kinetic_energy": "Ga 69%, Te 31%", "motion": "stretches Ga–Te"}, {"frequency_cm-1": 223, "symmetry": "A′ (⊥ b)", "relative_intensity": 41, "raman_active": true, "kinetic_energy": "Ga 70%, Te 29%", "motion": "stretches Ga–Te"}, {"frequency_cm-1": 263, "symmetry": "A′ (⊥ b)", "relative_intensity": 90, "raman_active": true, "kinetic_energy": "Al 83%, Te 17%", "motion": "stretches Al–Te"}, {"frequency_cm-1": 282, "symmetry": "A″ (∥ b)", "relative_intensity": 29, "raman_active": true, "kinetic_energy": "Al 87%", "motion": "stretches Al–Te"}, {"frequency_cm-1": 285, "symmetry": "A′ (⊥ b)", "relative_intensity": 26, "raman_active": true, "kinetic_energy": "Al 88%", "motion": "stretches Al–Te"}, {"frequency_cm-1": 295, "symmetry": "A″ (∥ b)", "relative_intensity": 72, "raman_active": true, "kinetic_energy": "Al 91%", "motion": "stretches Al–Te"}, {"frequency_cm-1": 346, "symmetry": "A″ (∥ b)", "relative_intensity": 4, "raman_active": true, "kinetic_energy": "Al 88%", "motion": "stretches Al–Te"}, {"frequency_cm-1": 350, "symmetry": "A′ (⊥ b)", "relative_intensity": 100, "raman_active": true, "kinetic_energy": "Al 89%", "motion": "stretches Al–Te"}]}, "ground_state": {"method": "r²SCAN+rVV10", "program": "dft", "energy_above_hull_meV_per_atom": 2, "magnetic_order": "none"}, "notes_on_the_results": {"notes": ["The second strongest line, at 263 cm⁻¹, is 90% as strong as the strongest, so a small error could make them change places.", "The Born charges, as means over directions and each element's atoms, are 2.55 for Ga, 2.43 for Al and −1.66 for Te. A line's dipole needn't follow from the mean Born charges, since their principal values run from −2.36 to −0.46 for Te."]}, "run_times": {"this_property": ["r²SCAN+rVV10 finite-difference Γ-point phonons with their ground state (10 atoms, 80 k-points): 2.4 min on 16 vCPUs (AMD EPYC).", "r²SCAN DFPT permittivity and Born charges with their ground state (10 atoms, 80 k-points, 7×7×7 k-mesh for the density and further k-points of its own for the field's response): 2.1 min on 16 vCPUs (AMD EPYC).", "Together these used 71 vCPU-minutes."]}}